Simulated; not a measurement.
{"formula": "Fe3Al", "space_group": "Fm-3m", "property": "phonon-limited electrical resistivity", "method": {"name": "Harmonic phonons and their coupling to each spin's electrons by linear response in PBEsol, without spin–orbit coupling, and then the Boltzmann equation with the spins held in the ground state's order, whose result our own script scales to the converged plasma energies", "program": "dft", "known_error": "It leaves out magnons and disorder of the spins, and in our tests it gave 0.24 to 0.79 times the measured resistivities of seven magnets that are ordered at 300 K, and Fe's current a polarisation of 21%, against 77% measured in a film (arXiv:2412.20531)."}, "notes": ["The mesh of phonons stands for a supercell 12 Å wide.", "The current is shared between the spins by Ziman's formula, as if only phonons scattered, and no collision flipped a spin.", "Magnons and disorder of the spins are left out. They add to the resistivity and mix the two spins' currents, the more so the nearer the ordering temperature is, which isn't calculated here.", "A magnet's phonons are interpolated plainly, with no correction from the mesh for the Fermi surface, which can put λ a fifth or more off.", "These numbers are for spins that are held in order, which can itself make directions differ. If the real crystal orders only below 300 K, or not at all, then at 300 K its current isn't polarised, and any disordered moments may scatter more than the phonons do.", "It's in PBEsol since the DFT code's linear response in r²SCAN doesn't take magnets.", "The remaining notes are on the crystal's structure and ground state.", "A real form can lie above another if it is made at high pressure or temperature. DFT can also misrank two forms, as r²SCAN puts rutile above anatase, and hcp Co above bcc.", "r²SCAN puts the magnetic metals Cr, Fe and Co too low in energy beside many of their compounds, so one that has been made can seem unstable, most of all where that element is among its competing phases.", "r²SCAN can give a metal moments that are too large, or that the real one lacks, and can choose the wrong order."], "caution": "Some of these results are doubtful; see the notes after them.", "values": {"resistivity_300K_microohm_cm": 16, "current_weighted_mean_free_path_300K_nm": 10, "currents_spin_polarisation_towards_the_majority_percent": 51, "carriers_by_spin": {"majority": {"plasma_energy_eV": 3.0, "states_at_fermi_level_per_eV_per_atom": 0.21, "electron_phonon_coupling_lambda": 0.17, "transport_electron_phonon_coupling": 0.16}, "minority": {"plasma_energy_eV": 2.6, "states_at_fermi_level_per_eV_per_atom": 0.46, "electron_phonon_coupling_lambda": 0.39, "transport_electron_phonon_coupling": 0.4}}}, "measured": ["Measured: resistivity 80 μΩ cm."], "structure": {"cell": {"a": 5.785}, "sites": [["Fe", "4a", 0, 0, 0], ["Fe", "8c", 0.25, 0.25, 0.25], ["Al", "4b", 0.5, 0.5, 0.5]], "relaxed_in": "r²SCAN", "starting_structure": "a calculated one from the Materials Project"}, "ground_state": {"method": "r²SCAN", "program": "dft", "energy_above_hull_meV_per_atom": 46, "magnetic_order": "ferromagnetic"}, "notes_on_the_results": {"notes": ["The values aren't for the structure given, but for the one to which it relaxes again in PBEsol, where its volume is 6.3% smaller. The moments within its atoms' spheres are 25% below the ground state's, and its net moment is 5.75 μB per formula unit, against the ground state's 7.43.", "Any mean free path isn't scaled to the converged plasma energies, and its convergence wasn't checked. With an eighth of the points on the mesh for the Fermi surface, the resistivity differs by 2%. For any spin that carries much of the current, the full mesh's density of states is within 3% of the converged one. The phonons' own mesh wasn't refined. The phonons were calculated directly at none of the wavevectors that would double the primitive cell, so an instability there could be missed.", "The remaining notes are on the crystal's structure and ground state.", "The crystal lies 46 meV per atom above another structure of this formula, one from our own calculations in space group R-3m."]}, "run_times": {"this_property": ["PBEsol single point (4 atoms, 6×6×6 k-mesh, spin-polarised): 4 s on 4 vCPUs (AMD EPYC).", "PBEsol relaxation, 2 runs (4 atoms, spin-polarised, 6 steps): 8 s (9×9×9 k-mesh) and 16 s (17×17×17 k-mesh) on 4 vCPUs (AMD EPYC).", "PBEsol DFPT electron–phonon coupling with its ground state and Boltzmann resistivity (4 atoms, 9×9×9 k-mesh, 3×3×3 q-mesh, 24×24×24 fine k- and q-mesh, spin-polarised): 5.3 min on 16 vCPUs (AMD EPYC).", "Together these used 87 vCPU-minutes."]}}